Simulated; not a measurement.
{"formula": "Pu2C3", "space_group": "I-43d", "property": "optical response and colour of a metal", "method": {"name": "r²SCAN", "program": "dft", "known_error": "In our tests on 21 metals, its reflectance near 633 nm missed the measured one by 4 percentage points in the median, but by 19 to 28 in copper, TiN and AuAl₂, and in an earlier test by 38 in VN."}, "notes": ["The spectrum is that of independent particles, without local fields or spin–orbit coupling. The free electrons' damping isn't calculated, but taken as 0.1 eV. The transitions between bands are smeared by 0.1 eV, and their lifetimes, which would smooth peaks and dips, are left out.", "A reflectance is a flat surface's at normal incidence, and the colour is that of its mirror reflection in daylight. They and ε are means over polarisations. The film is free-standing and has that mean ε, and the sunlight is AM1.5G. The sphere is far smaller than the wavelength, and a value for a range is a mean over photon energy.", "These are the figures of the magnetic order that is given, and can change much with that order. The plasma energy and colour can be far off if the moments are false. Correlation, which makes the electrons of a narrow f band heavier, is left out, so the real plasma energies are probably lower. r²SCAN misplaces the f levels of Pu, so the transitions from or to them are unreliable.", "The lowest plasmon is taken as the first energy at which ε₁ rises through zero with an ε₂ under 2, or under 5 if that zero is sharp. The strongest peak of energy loss can lie far higher. Over 8 eV ε₁ often grazes zero, so the plasmon can be many eV wide, and another zero could have counted. Its energy hasn't been tested against measurement.", "The remaining notes are on the crystal's structure and ground state.", "A partly filled 5f shell has several states in r²SCAN, and a calculation can end in one that is up to 0.1 eV per atom above the lowest, with another gap and another ranking of the magnetic orders. In our tests, r²SCAN's volumes for metals with moments on plutonium ran from 6% too small to 10% too large.", "The ground state's moments on plutonium are the spins alone, without the orbital moments that spin–orbit coupling brings. The real moments on plutonium, and their order, may be quite different, and in many such metals they vanish.", "DFT can miss strong correlation in the 5f bands of plutonium, so the real states at the Fermi level may be quite different.", "r²SCAN can give a metal moments that are too large, or that the real one lacks, and can choose the wrong order."], "caution": "The crystal's structure or ground state is in some doubt; see the notes after the results.", "values": {"unscreened_plasma_energy_of_free_electrons_eV": 0.96, "lowest_plasmon_eV": 15.94, "interband_onset_eV": null, "reflectance_percent": {"450 nm": 39, "550 nm": 43, "633 nm": 48, "650 nm": 48}, "permittivity_at_633_nm": {"ε1": 1.1, "ε2": 15}, "interband_ε2": {"0.5 eV": 50, "0.75 eV": 46, "1 eV": 29, "1.25 eV": 23, "1.5 eV": 19, "2 eV": 15, "3 eV": 8.1, "5 eV": 7.9}, "colour_CIELAB": {"L*": 72, "a*": 3, "b*": 6, "C*": 7}, "sunlight_absorbed_by_an_opaque_piece_percent": 50, "daylight_through_a_10_nm_film_percent": 36, "absorption_of_a_small_sphere_in_water_um2_per_um3": {"400 to 700 nm": 20, "700 to 1350 nm": 6.7}, "mean_interband_ε2_from_800_to_2500_nm": 33}, "structure": {"cell": {"a": 8.29}, "sites": [["Pu", "16c", 0.0519, 0.0519, 0.0519], ["C", "24d", 0.2937, 0, 0.25]], "relaxed_in": "r²SCAN", "starting_structure": "a measured one from the Crystallography Open Database"}, "ground_state": {"method": "r²SCAN", "program": "dft", "energy_above_hull_meV_per_atom": 0, "magnetic_order": "antiferromagnetic"}, "notes_on_the_results": {"notes": ["The mean ε₁ first rises through zero at 0.34 eV, but with an ε₂ of 66 that is too damped to count as a plasmon. The lowest zero that is sharp, or has little loss, is the plasmon at 15.94 eV.", "The mean ε₂ of the transitions between bands is already over 1 at 0.3 eV, the lowest energy that is looked at, so no onset is given. A clear window, in which it stays under 1 just above the plasmon, is looked for only where the plasmon lies under 5 eV.", "The absorption of a small sphere of it in water has no strong, clear peak between 0.5 and 5 eV, but rises to 46 μm² per μm³ by 5 eV. The sphere's plasmon needs ε₁ near −3.5 and a small ε₂.", "The remaining notes are on the crystal's structure and ground state.", "Its volume ends 6% larger than in the measured structure from which it began, which is beyond the usual error."]}, "run_times": {"this_property": ["r²SCAN single point with independent-particle optics (20 atoms, 7×7×7 k-mesh, 184 empty bands, spin-polarised): 47 min on 16 vCPUs (AMD EPYC)."]}}